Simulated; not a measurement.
{"formula": "BaCuSF", "space_group": "P4/nmm", "property": "Seebeck coefficient against doping and temperature", "of": {"carriers": "holes"}, "method": {"name": "Boltzmann equation at a constant relaxation time, on r²SCAN's bands with spin–orbit coupling", "program": "The DFT code and BoltzTraP2 26.3.1", "known_error": "In our only tests with gaps over 1 eV in r²SCAN, on three oxides and TiCoSb, whose gaps reach 2.2 eV, it fell short of all 14 measured coefficients, typically by a third. Our checks add no k-points between the lines that a note describes, so a value can occasionally be off by several times what they show, above all where many bands cross near an edge, as in a supercell."}, "notes": ["Each mass is that of one parabolic band with as many holes and the same conductivity or Seebeck coefficient.", "While one sign of carrier conducts, the coefficient depends on how the relaxation time changes with energy, and not on its length. The second set of values has scattering in proportion to the density of states, which in doped crystals missed measurements by more, nearly always falling short, and sometimes had the wrong sign.", "The highest power factor is sought among the dopings of 10¹⁷ to 10²¹ per cm³ that give the coefficient the carriers' own sign, and leave the Fermi level within 0.5 eV of the gap.", "Doping only moves the Fermi level in the static crystal's bands, which is crude at 10²¹ per cm³. Phonon drag and polarons are left out, and whether the crystal can be so doped or so heated isn't calculated.", "The remaining notes are on the crystal's structure and ground state.", "r²SCAN puts Cu's and Ag's filled d levels too high, so such a compound's gap is typically 0.6 to 1.1 eV too narrow, and can close."], "caution": "Some of these results are doubtful; see the notes after them.", "values": {"net_doping_per_cm3": [1e+18, 1e+19, 1e+20, 1e+21], "seebeck_coefficient_microvolt_per_K": {"300 K": [646, 448, 252, 71], "600 K": [710, 511, 313, 120], "900 K": [747, 549, 351, 157]}, "seebeck_coefficient_with_scattering_by_density_of_states_microvolt_per_K": {"300 K": [614, 416, 226, 59], "600 K": [687, 488, 291, 98], "900 K": [719, 521, 323, 125]}, "seebeck_coefficient_by_axis_microvolt_per_K": {"a": {"300 K": [646, 448, 252, 71], "600 K": [710, 511, 313, 120], "900 K": [747, 549, 351, 156]}, "c": {"300 K": [null, null, null, null], "600 K": [null, null, null, 190], "900 K": [815, 620, 426, 255]}}, "conductivity_over_relaxation_time_1e18_per_ohm_m_s": {"300 K": [0.018, 0.18, 1.8, 17], "600 K": [0.017, 0.17, 1.7, 16], "900 K": [0.015, 0.15, 1.5, 14]}, "conductivity_over_relaxation_time_by_axis_1e18_per_ohm_m_s": {"a": {"300 K": [0.027, 0.27, 2.7, 26], "600 K": [0.026, 0.26, 2.6, 24], "900 K": [0.023, 0.23, 2.3, 21]}, "c": {"300 K": [null, null, null, null], "600 K": [null, null, null, 0.026], "900 K": [3.1e-05, 0.00031, 0.0031, 0.033]}}, "undoped_seebeck_coefficient_microvolt_per_K": {"900 K": -580}, "undoped_seebeck_coefficient_with_scattering_by_density_of_states_microvolt_per_K": {"900 K": -1013}, "undoped_seebeck_coefficient_by_axis_microvolt_per_K": {"a": {"900 K": -534}, "c": {"900 K": -1119}}, "undoped_conductivity_over_relaxation_time_1e18_per_ohm_m_s": {"900 K": 0.0001}, "undoped_conductivity_over_relaxation_time_by_axis_1e18_per_ohm_m_s": {"a": {"900 K": 0.00014}, "c": {"900 K": 2.5e-05}}, "undoped_carriers_of_each_sign_per_cm3": {"900 K": 1500000000000000.0}, "fermi_level_below_the_valence_band_top_eV": {"300 K": [-0.13, -0.07, -0.01, 0.11], "600 K": [-0.31, -0.19, -0.07, 0.09], "900 K": [-0.51, -0.33, -0.15, 0.06]}, "conductivity_mass_in_electron_masses": {"300 K": [1.6, 1.6, 1.5, 1.6], "600 K": [1.6, 1.6, 1.6, 1.8], "900 K": [1.8, 1.8, 1.8, 2.0]}, "seebeck_mass_in_electron_masses": {"300 K": [3.3, 3.3, 3.2, 2.4], "600 K": [2.7, 2.7, 2.6, 2.2], "900 K": [2.4, 2.4, 2.4, 2.2]}, "highest_power_factor_over_relaxation_time_1e10_W_per_m_K2_s": {"300 K": 14, "600 K": 26, "900 K": 35}, "doping_at_that_power_factor_per_cm3": {"300 K": 3e+20, "600 K": 5e+20, "900 K": 8e+20}, "seebeck_coefficient_at_that_power_factor_microvolt_per_K": {"300 K": 163, "600 K": 176, "900 K": 178}, "gap_of_these_bands_eV": 1.84}, "structure": {"origin_choice": 2, "cell": {"a": 4.092, "c": 9.071}, "sites": [["Ba", "2c", 0.25, 0.25, 0.3209], ["Cu", "2a", 0.75, 0.25, 0], ["S", "2c", 0.25, 0.25, 0.8568], ["F", "2b", 0.75, 0.25, 0.5]], "relaxed_in": "r²SCAN", "starting_structure": "a calculated one from the Materials Project"}, "ground_state": {"method": "r²SCAN", "program": "dft", "energy_above_hull_meV_per_atom": 0, "magnetic_order": "none"}, "notes_on_the_results": {"notes": ["The bands have a gap of 1.84 eV, against a gap of 1.86 eV without spin–orbit coupling.", "Within 0.3 eV of their top, the valence bands have maxima at Γ (one valley) and at Γ (one valley, 0.03 eV lower).", "The sums count the calculated bands' states within 1.2 eV of the band edges, with BoltzTraP2's limit on the Fermi function's argument (fd._FD_XMAX) set to 60. For the second set, our script finds the mean squared velocity at each energy in bins of 0.005 meV, on up to eight randomly shifted k-meshes.", "BoltzTraP2 interpolated the bands from 413 k-points that symmetry leaves distinct, and misses further points near the edges by about 1 meV. The crystal's lattice planes lie up to 9.1 Å apart, so each k-point near a band edge was put on a line of 16 across the zone, at right angles to those planes. As a check, the sums were repeated with lines of half as many, and with a Fourier series that is smoother from one line to the next, each time with other random shifts. That changes the given tables of Seebeck coefficients and conductivities by 5% or less, with a coefficient's size taken as at least 86 μV/K and at most 500. Any that it changes by over 5%, or doesn't give, is null, as is an axis's coefficient wherever its conductivity is. So is any mass or power factor that rests on one, or itself changes by over 10%, or whose best doping isn't settled.", "The undoped values hang on the gap, and the coefficient above all on the assumption that electrons and holes have the same relaxation time. At 900 K they hold only for a perfect crystal, since a real one's defects can outnumber so few carriers. At 300 and 600 K so few carriers cross the gap that they aren't given.", "The values without an axis are for grains of all orientations side by side. It can conduct under 5% as well along c as it does at best, so the coefficient there is of little use."]}, "run_times": {"this_property": ["r²SCAN+SOC single point with band energies, 3 runs (8 atoms, 64 k-points): from 11 s (bands at 41 k-points) to 14 s (bands at 62 k-points) on 16 vCPUs (AMD EPYC), summing to 37 s.", "r²SCAN+SOC single point with band energies, 2 runs (8 atoms, 64 k-points, bands at 148 k-points): 2.0 to 2.1 min each on 4 vCPUs (Intel Xeon).", "BoltzTraP2, band interpolation and Boltzmann transport, 3 runs (8 atoms, 8 bands): from 16 s (413 irreducible k-points) to 19 s (227 irreducible k-points) on 4 vCPUs (AMD EPYC), summing to 52 s.", "BoltzTraP2, band interpolation and search for valleys (8 atoms, 8 bands, 123 irreducible k-points): 3 s on 4 vCPUs (Intel Xeon).", "Together these used 30 vCPU-minutes."]}}